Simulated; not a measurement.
{"formula": "C16H14CdN2O6", "space_group": "C2/c", "property": "electric field gradients and quadrupole couplings", "method": {"name": "r²SCAN+rVV10", "program": "dft", "known_error": "In our tests on 74 crystals, 83 quadrupole couplings of various elements lay typically 10% from the measured ones, and within 25% four times in five, though small ones can be far off."}, "notes": ["The gradients are for atoms at rest. Vzz is the tensor's principal value of largest size. A coupling is the size of eQVzz/h, for the isotope's tabulated quadrupole moment Q (Stone, IAEA, INDC(NDS)-0833, 2021). A site's number counts its element's sites in the structure's order.", "Our tests had no ²H, and no ¹⁴N in a molecule. Where water or a CH₃, NH₃ or NH₄ group turns, a measured coupling is an average, and can be far smaller.", "The remaining notes are on the crystal's structure and ground state.", "The gap in r²SCAN+rVV10 is typically 20 to 30% too narrow, by our tests."], "caution": "Some of these results are doubtful; see the notes after them.", "structure": {"cell": {"a": 11.183, "b": 13.078, "c": 11.037, "beta": 114.1}, "sites": [["N", "8f", 0.0561, 0.2102, 0.3862], ["H", "8f", 0.0601, 0.4403, 0.8718], ["H", "8f", 0.1265, 0.1358, 0.5656], ["H", "8f", 0.1519, 0.4628, 0.5841], ["H", "8f", 0.1423, 0.0387, 0.085], ["H", "8f", 0.1614, 0.2096, 0.0643], ["H", "8f", 0.1919, 0.2942, 0.7007], ["H", "8f", 0.2002, 0.0246, 0.7231], ["Cd", "4e", 0, 0.0645, 0.25], ["C", "8f", 0.0327, 0.4884, 0.3171], ["C", "8f", 0.031, 0.3003, 0.3214], ["C", "8f", 0.064, 0.3948, 0.3896], ["C", "8f", 0.1105, 0.2099, 0.5178], ["C", "8f", 0.1243, 0.3919, 0.5288], ["C", "8f", 0.1462, 0.2993, 0.5936], ["C", "8f", 0.187, 0.1238, 0.9036], ["C", "8f", 0.2106, 0.2111, 0.9977], ["O", "8f", 0.1165, 0.0508, 0.9168], ["O", "8f", 0.1665, 0.0427, 0.1811], ["O", "8f", 0.2363, 0.1259, 0.8203]], "relaxed_in": "r²SCAN+rVV10", "starting_structure": "a measured one from the Crystallography Open Database"}, "values": {"sites": {"N": {"Vzz_1e21_V_per_m2": -7.34, "asymmetry": 0.1, "Vzz_axis": "at 58° to its shortest bond (to C)", "isotope": "14N", "quadrupole_coupling_size_MHz": 3.63, "highest_NQR_line_MHz": 2.81}, "H1": {"Vzz_1e21_V_per_m2": 2.85, "asymmetry": 0.07, "isotope": "2H", "quadrupole_coupling_size_MHz": 0.197, "highest_NQR_line_MHz": 0.151}, "H2": {"Vzz_1e21_V_per_m2": 2.86, "asymmetry": 0.07, "isotope": "2H", "quadrupole_coupling_size_MHz": 0.198, "highest_NQR_line_MHz": 0.151}, "H3": {"Vzz_1e21_V_per_m2": 2.78, "asymmetry": 0.04, "isotope": "2H", "quadrupole_coupling_size_MHz": 0.192, "highest_NQR_line_MHz": 0.146}, "H4": {"Vzz_1e21_V_per_m2": 3.3, "asymmetry": 0.11, "isotope": "2H", "quadrupole_coupling_size_MHz": 0.228, "highest_NQR_line_MHz": 0.177}, "H5": {"Vzz_1e21_V_per_m2": 2.83, "asymmetry": 0.03, "isotope": "2H", "quadrupole_coupling_size_MHz": 0.196, "highest_NQR_line_MHz": 0.149}, "H6": {"Vzz_1e21_V_per_m2": 2.85, "asymmetry": 0.02, "isotope": "2H", "quadrupole_coupling_size_MHz": 0.197, "highest_NQR_line_MHz": 0.149}, "H7": {"Vzz_1e21_V_per_m2": 2.82, "asymmetry": 0.14, "isotope": "2H", "quadrupole_coupling_size_MHz": 0.195, "highest_NQR_line_MHz": 0.153}, "Cd": {"Vzz_1e21_V_per_m2": 5.01, "asymmetry": 0.15}, "C1": {"Vzz_1e21_V_per_m2": 2.85, "asymmetry": 0.4}, "C2": {"Vzz_1e21_V_per_m2": 2.22, "asymmetry": 0.89}, "C3": {"Vzz_1e21_V_per_m2": 2.89, "asymmetry": 0.14}, "C4": {"Vzz_1e21_V_per_m2": 3.26, "asymmetry": 0.69}, "C5": {"Vzz_1e21_V_per_m2": 3.97, "asymmetry": 0.14}, "C6": {"Vzz_1e21_V_per_m2": 3.27, "asymmetry": 0.14}, "C7": {"Vzz_1e21_V_per_m2": 3.65, "asymmetry": 0.38}, "C8": {"Vzz_1e21_V_per_m2": 3.52, "asymmetry": 0.48}, "O1": {"Vzz_1e21_V_per_m2": -11.5, "asymmetry": 0.8, "isotope": "17O", "quadrupole_coupling_size_MHz": 7.14, "highest_NQR_line_MHz": 1.95}, "O2": {"Vzz_1e21_V_per_m2": -11.5, "asymmetry": 0.89, "isotope": "17O", "quadrupole_coupling_size_MHz": 7.13, "highest_NQR_line_MHz": 1.92}, "O3": {"Vzz_1e21_V_per_m2": -12.8, "asymmetry": 0.45, "isotope": "17O", "quadrupole_coupling_size_MHz": 7.94, "highest_NQR_line_MHz": 2.3}}}, "ground_state": {"method": "r²SCAN+rVV10", "program": "dft", "energy_above_hull_meV_per_atom": 163, "magnetic_order": "none"}, "notes_on_the_results": {"notes": ["Among the atoms of N, Vzz lies along 2 different directions.", "By Löwdin's projections, N's p orbital along the axis of Vzz holds 1.60 electrons, and the two across it 1.19 each on average. These counts move charge from anions to cations, so they compare only between sites with like neighbours, and to about 0.03 electron. In our tests such counts followed large changes of a gradient, but not always those of about 10%.", "Where the asymmetry is near 1, Vzz's sign and axis say little.", "The remaining notes are on the crystal's structure and ground state.", "Its volume ends 6% smaller than in the measured structure from which it began. The calculation leaves out thermal and zero-point expansion."]}, "run_times": {"this_property": ["r²SCAN+rVV10 single point with electric field gradients (78 atoms, 63 k-points): 27 s on 16 vCPUs (AMD EPYC).", "r²SCAN+rVV10 single point (78 atoms, 63 k-points): 43 s on 16 vCPUs (AMD EPYC).", "Together these used 19 vCPU-minutes."]}}